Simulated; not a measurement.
{"formula": "Cs4OI2", "space_group": "I4/mmm", "property": "spin–orbit splittings at the band edges", "method": {"name": "r²SCAN with spin–orbit coupling", "program": "dft", "known_error": "In our tests on 11 semiconductors with no atom heavier than tellurium, r²SCAN's split-off energies were typically 5% under the measured ones (in Carrier and Wei, arXiv:cond-mat/0403409), while its gaps are usually too narrow, and its spin splittings have had only one test against measurement (Sakano et al., arXiv:1205.3005)."}, "notes": ["The bands, and so the gap, were made self-consistent with spin–orbit coupling, with no atom moved.", "The crystal has an inversion, which with time reversal keeps every level twofold, so no band's spins are split.", "The remaining notes are on the crystal's structure and ground state.", "The gap in r²SCAN+rVV10 is typically 20 to 30% too narrow, by our tests."], "values": {"r²SCAN_gap_without_the_coupling_eV": 1.35, "r²SCAN_gap_with_the_coupling_eV": 1.34, "valence_top_at": "Γ", "conduction_bottom_at": "Γ", "valence_spin_splitting_meV": 0, "valence_spin_splitting_coefficient_α_eV_Å": 0, "conduction_spin_splitting_meV": 0, "conduction_spin_splitting_coefficient_α_eV_Å": 0}, "structure": {"cell": {"a": 5.8, "c": 18.885}, "sites": [["Cs", "4c", 0, 0.5, 0], ["Cs", "4e", 0, 0, 0.1477], ["O", "2a", 0, 0, 0], ["I", "4e", 0, 0, 0.3572]], "relaxed_in": "r²SCAN+rVV10", "starting_structure": "a calculated one from the Open Quantum Materials Database"}, "ground_state": {"method": "r²SCAN+rVV10", "program": "dft", "energy_above_hull_meV_per_atom": 42, "magnetic_order": "none"}, "notes_on_the_results": {"notes": ["Without the coupling, neither edge is a threefold level that lies clear of the other bands, so no split-off energy is given."]}, "run_times": {"this_property": ["r²SCAN single point, 2 runs (7 atoms): 6 s (32 k-points) and 10 s (147 k-points) on 4 vCPUs (Intel Xeon).", "r²SCAN single point with band energies, 6 runs (7 atoms, 32 k-points): from 5 s (bands at 6 k-points) to 13 s (bands at 39 k-points) on 4 vCPUs (Intel Xeon), summing to 43 s.", "r²SCAN+SOC single point with band energies (7 atoms, 32 k-points, with a search for the band edges over many further k-points): 20 s on 16 vCPUs (Intel Xeon).", "Together these used 9.3 vCPU-minutes."]}}